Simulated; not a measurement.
{"formula": "CdZrWO6", "space_group": "P4_2nm", "property": "electric field gradients and quadrupole couplings", "method": {"name": "r²SCAN", "program": "dft", "known_error": "In our tests on 74 crystals, 83 quadrupole couplings of various elements lay typically 10% from the measured ones, and within 25% four times in five, though small ones can be far off."}, "notes": ["The gradients are for atoms at rest. Vzz is the tensor's principal value of largest size. A coupling is the size of eQVzz/h, for the isotope's tabulated quadrupole moment Q (Stone, IAEA, INDC(NDS)-0833, 2021). A site's number counts its element's sites in the structure's order.", "Spin–orbit coupling is left out, which can move the gradients at and beside W. In our tests it moved some heavy elements' by next to nothing, and Bi's in Bi₂Se₃ by over half.", "We haven't compared a gradient at W with measurement, so the known error doesn't cover it.", "The remaining notes are on the crystal's structure and ground state.", "The gap in r²SCAN is typically 20 to 30% too narrow, by our tests."], "caution": "Some of these results are doubtful; see the notes after them.", "structure": {"cell": {"a": 4.881, "c": 9.562}, "sites": [["Cd", "2a", 0, 0, 0], ["Zr", "2a", 0, 0, 0.3303], ["W", "2a", 0, 0, 0.6654], ["O", "4c", 0.1788, 0.1788, 0.5101], ["O", "4c", 0.2009, 0.2009, 0.8043], ["O", "4c", 0.2234, 0.2234, 0.1802]], "relaxed_in": "r²SCAN", "starting_structure": "a calculated one from the Alexandria database"}, "values": {"sites": {"Cd": {"Vzz_1e21_V_per_m2": -5.84, "asymmetry": 0.84}, "Zr": {"Vzz_1e21_V_per_m2": 3.49, "asymmetry": 0.81, "isotope": "91Zr", "quadrupole_coupling_size_MHz": 14.9, "highest_NQR_line_MHz": 4.06}, "W": {"Vzz_1e21_V_per_m2": 6.32, "asymmetry": 0.77}, "O1": {"Vzz_1e21_V_per_m2": 2.82, "asymmetry": 0.17, "Vzz_axis": "at 35° to its shortest bond (to W)", "isotope": "17O", "quadrupole_coupling_size_MHz": 1.75, "highest_NQR_line_MHz": 0.521}, "O2": {"Vzz_1e21_V_per_m2": -4.08, "asymmetry": 0.46, "Vzz_axis": "at right angles to c", "isotope": "17O", "quadrupole_coupling_size_MHz": 2.53, "highest_NQR_line_MHz": 0.73}, "O3": {"Vzz_1e21_V_per_m2": 3.73, "asymmetry": 0.88, "Vzz_axis": "at 33° to its shortest bond (to W)", "isotope": "17O", "quadrupole_coupling_size_MHz": 2.31, "highest_NQR_line_MHz": 0.622}}}, "ground_state": {"method": "r²SCAN", "program": "dft", "energy_above_hull_meV_per_atom": 86, "magnetic_order": "none"}, "notes_on_the_results": {"notes": ["By Löwdin's projections, O1's p orbital along the axis of Vzz holds 1.65 electrons, and the two across it 1.69 each on average; O2's p orbital along the axis of Vzz holds 1.72 electrons, and the two across it 1.64 each on average; O3's p orbital along the axis of Vzz holds 1.63 electrons, and the two across it 1.69 each on average. These counts move charge from anions to cations, so they compare only between sites with like neighbours, and to about 0.03 electron. In our tests an imbalance of under 0.2 electron followed the gradient poorly.", "Where the asymmetry is near 1, Vzz's sign and axis say little."]}, "run_times": {"this_property": ["r²SCAN single point with electric field gradients (18 atoms, 192 k-points): 30 s on 4 vCPUs (Intel Xeon).", "r²SCAN single point (18 atoms, 192 k-points): 32 s on 4 vCPUs (Intel Xeon).", "Together these used 4.1 vCPU-minutes."]}}